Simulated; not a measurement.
{"formula": "NaFeW2O8", "space_group": "P2/c", "property": "Bader charges", "method": {"name": "r²SCAN+U (U = 2.5 eV on Fe and 3 eV on W), with Bader's analysis of the density", "program": "our DFT code", "known_error": "In our tests on over 100 crystals, our DFT code's and VASP's mean charges of an element differed by 0.01 e in the median, and by about 0.3 e at most, in perchlorates, where our DFT code's match a calculation with all the electrons."}, "notes": ["Sites are numbered by element in the order of the structure's list, and are given only where an element's atoms differ by 0.05 e or more.", "A Bader charge is not an oxidation state: in a salt it's usually smaller, and in an alloy it also counts how the atoms share the space.", "Our own script averages the atoms' charges, and gives any maximum of the density on a bond between two like atoms of a non-metal or metalloid to those atoms.", "The values leave out spin–orbit coupling.", "The remaining notes are on the crystal's structure and ground state.", "In our tests on oxides, the gap in r²SCAN with a U missed measured ones by 0.5 eV on average, and was about as often too wide as too narrow.", "r²SCAN+U can choose the wrong magnetic order, or give one to a crystal that really has none."], "values": {"mean_charges_e": {"Na": 0.9, "Fe": 1.99, "W": 3.16, "O": -1.15}, "charges_of_unlike_sites_e": {"O1": -1.0, "O2": -1.17, "O3": -1.23, "O4": -1.2}, "mean_basin_volumes_Å3": {"Na": 8.1, "Fe": 7.7, "W": 8.9, "O": 13.4}}, "structure": {"cell": {"a": 9.878, "b": 5.762, "c": 4.961, "beta": 90.47}, "sites": [["Na", "2e", 0, 0.1913, 0.25], ["Fe", "2f", 0.5, 0.1686, 0.25], ["W", "4g", 0.262, 0.3165, 0.7415], ["O", "4g", 0.145, 0.1206, 0.6184], ["O", "4g", 0.17, 0.4113, 0.0496], ["O", "4g", 0.3744, 0.3763, 0.4274], ["O", "4g", 0.3902, 0.1247, 0.908]], "relaxed_in": "r²SCAN+U (U = 2.5 eV on Fe and 3 eV on W)", "starting_structure": "a calculated one from the Materials Project"}, "ground_state": {"method": "r²SCAN+U", "program": "our DFT code", "energy_above_hull_meV_per_atom": 0, "magnetic_order": "antiferromagnetic"}, "run_times": {"this_property": ["Our DFT code, r²SCAN+U single point with Bader charges (48 atoms, 64 k-points, spin-polarised): 1.8 min on 16 vCPUs (AMD EPYC)."]}}